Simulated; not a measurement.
{"formula": "NdV2O6(IO3)", "space_group": "Pbcm", "property": "relaxed structure and formation energy", "method": {"name": "r²SCAN", "program": "our DFT code", "known_error": "On compounds of trivalent lanthanides with 4f in the core in our tests, it missed measured volumes by 1.5% and five formation enthalpies by 0.1 eV per atom on average. Its competing phases and elements may have used any of our builds. Put on one zero, their energies agreed within 0.13 meV per atom in nine of ten, but about one magnetic run in fifty ended in another state."}, "notes": ["A learned potential took the relaxation's first steps, and DFT finished it. No distortion of lower symmetry was looked for, except any that an order of spins or orbitals brings, so the crystal may be unstable against one.", "The values with spin–orbit coupling rest on a further run, with no atom moved. All the others leave it out.", "The hull is built from a list of measured and predicted phases of these elements, in the same method. Most of those were relaxed by a learned potential and then loosely by DFT, which in a few left the potential's cell as it was.", "A label such as V1 counts that element's sites, in the structure's order.", "Our list of phases has no other structure of this formula, so none was compared.", "Nd is calculated as trivalent, with its 4f electrons held in the core, so their moment and levels are left out. Its PAW file is pslibrary's, regenerated with an added f projector that was set by agreement with VASP.", "Holding 4f in the core leaves false steps in formation energy from one lanthanide to the next. In our tests against measurement, and relative to La₂O₃, the sesquioxides in plain r²SCAN are bound too weakly by 0.4 eV for each Pr, 0.25 for Nd and 0.1 for Sm, and too strongly by up to 0.1 for Tb to Er and 0.2 for Tm. Gd's and Lu's, with 4f in the valence, are 0.15 and 0.2 too weak on that scale. The steps are smaller in alloys. The energy above the hull mostly cancels these steps. A frozen 4f shell overstates the lanthanides' contraction. In our r²SCAN tests against measured cells, insulators' volumes were typically 2% too large with Pr or Nd and 1 to 2% too small with Dy to Tm, against 0.5% too large with Y, La or Lu.", "The gap in r²SCAN is usually too narrow, but the 4f levels that are left out, above all Pr's and Tb's, can really lie inside a wide gap, and make the real one narrower still.", "Its values with spin–orbit coupling are our DFT code's without it, plus the changes that VASP finds in r²SCAN, since our DFT code can't add it with our PAW files that hold 4f electrons in the core."], "structure": {"cell": {"a": 7.03, "b": 14.463, "c": 7.221}, "sites": [["Nd", "4d", 0.1486, 0.0476, 0.25], ["V", "4c", 0.4645, 0.25, 0], ["V", "4d", 0.1804, 0.7715, 0.25], ["I", "4d", 0.2971, 0.4445, 0.25], ["O", "4c", 0.7397, 0.25, 0], ["O", "4d", 0.0108, 0.6942, 0.25], ["O", "4d", 0.083, 0.8751, 0.25], ["O", "4d", 0.4682, 0.779, 0.25], ["O", "4d", 0.4749, 0.9993, 0.25], ["O", "8e", 0.1741, 0.5109, 0.0704], ["O", "8e", 0.3309, 0.1584, 0.0446]], "relaxed_in": "r²SCAN", "before_relaxation": {"source": "a measured one from the Crystallography Open Database", "space_group": "Pbcm", "cell": {"a": 6.986, "b": 14.422, "c": 7.224}, "sites": [["Nd", "4d", 0.1481, 0.0469, 0.25], ["V", "4c", 0.4627, 0.25, 0], ["V", "4d", 0.182, 0.7721, 0.25], ["I", "4d", 0.2985, 0.4448, 0.25], ["O", "4c", 0.7391, 0.25, 0], ["O", "4d", 0.0116, 0.694, 0.25], ["O", "4d", 0.0807, 0.8758, 0.25], ["O", "4d", 0.4706, 0.7817, 0.25], ["O", "4d", 0.4736, 0.9998, 0.25], ["O", "8e", 0.1744, 0.5108, 0.0703], ["O", "8e", 0.3273, 0.1583, 0.047]]}}, "values": {"formation_energy_eV_per_atom": -2.239, "energy_above_hull_meV_per_atom": 0, "band_gap_eV": 2.78, "gap_is_direct": false, "least_direct_gap_eV": 2.82, "density_g_per_cm3": 4.68, "volume_Å3_per_atom": 14.12, "magnetic_order_without_4f_moments": "none", "formation_energy_with_spin_orbit_eV_per_atom": -2.234, "band_gap_with_spin_orbit_eV": 2.78, "least_direct_gap_with_spin_orbit_eV": 2.82, "dimensions_of_bonding": 3, "is_polar": false, "nearest_neighbours_Å": {"V–O": 1.63, "I–O": 1.79, "Nd–O": 2.4}, "neighbours": {"Nd": "9 O at 2.40 to 2.67 Å", "V1 and V2": "5 O (2 at 1.63 to 1.66 and 3 at 1.91 to 2.03 Å, the nearest two 109 to 111° apart)", "I": "3 O (1 at 1.79 and 2 at 1.83 Å) [IO₃ trigonal pyramid]", "O1": "3 V (2 at 1.92 and 1 at 1.93 Å)", "O2, O3 and O7": "1 V at 1.63 to 1.66 Å and 1 Nd at 2.40 to 2.54 Å", "O4": "3 V (2 at 1.91 and 1 at 2.03 Å)", "O5": "1 I at 1.79 Å and 1 Nd at 2.40 Å", "O6": "1 I at 1.83 Å and 2 Nd at 2.47 and 2.67 Å"}, "shortest_distances_of_other_pairs_Å": {"V–V": 3.1, "Nd–V": 3.98}, "lowest_mixture_of_other_formulas": [{"formula": "V2O5", "space_group": "P4/n", "share_of_atoms": 0.359, "formation_energy_eV_per_atom": -2.478, "structure_is_from": "our own calculations"}, {"formula": "Nd2(I2O6)(IO3)4", "space_group": "P2_1/c", "share_of_atoms": 0.333, "formation_energy_eV_per_atom": -1.049, "structure_is_from": "the Materials Project"}, {"formula": "NdVO4", "space_group": "I4_1/amd", "share_of_atoms": 0.308, "formation_energy_eV_per_atom": -3.252, "structure_is_from": "the Materials Project"}], "energy_above_that_mixture_meV_per_atom": 0}, "measured": ["Measured at 100 K: a = 6.986 Å, b = 14.422 Å and c = 7.224 Å (Eaton et al., Chemical Communications, 2014; COD 7112153). The relaxed volume is 0.9% larger. In the measured cell, the relaxed fractional coordinates put every atom within 0.05 Å of its measured place.", "Measured: volume 14.00 Å³/atom (100 K, diffraction)."], "notes_on_the_results": {"notes": ["Through its 9 O, Nd shares edges with 2 Nd and 1 I, and corners with 4 V and 3 I. Through its 5 O, each V shares edges with 2 V, and corners with 2 Nd and 2 V (V–O–V 141 to 146°). Through its 3 O, I shares an edge with 1 Nd, and corners with 3 Nd.", "The formation energy is relative to double hcp Nd, bcc V, solid I₂ and O₂ molecules.", "The V₂O₅ in the mixture lies 12 meV per atom below a measured form, which is in space group Pmmn (COD 2020756).", "The relaxed crystal is itself among the listed phases, one from the Materials Project, and the Materials Project or the COD lists a sample in its space group.", "No moments survive from a start with parallel spins.", "The band gap is indirect, from Γ to a point near k = (0.05, 0, 0.38). The least direct gap lies at a point near k = (0, 0, 0.34). Here k is in the reciprocal axes of the conventional cell.", "In VASP's r²SCAN, the gap with spin–orbit coupling is 2.77 eV, against 2.78 eV without it."]}, "run_times": {"relaxation_and_ground_state": ["The learned potential PET-OMat, first guess at the structure, which DFT may not use (52 atoms): 11 s on 4 vCPUs (AMD EPYC).", "Our DFT code, r²SCAN single point, 2 runs (52 atoms): 23 s (60 k-points) and 34 s (18 k-points, spin-polarised) on 16 vCPUs (AMD EPYC).", "Our DFT code, r²SCAN relaxation (52 atoms, 18 k-points, 7 steps): 36 s on 16 vCPUs (Intel Xeon).", "Our DFT code, r²SCAN single point with band energies, 3 runs (52 atoms, 18 k-points): from 23 s (bands at 32 k-points) to 39 s (bands at 22 k-points) on 16 vCPUs, summing to 93 s."]}}